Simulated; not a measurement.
{"formula": "TlPdPaSe3", "space_group": "Cmcm", "property": "band gap", "method": {"name": "HSE06, without phonons or spin–orbit coupling, but for the values that name the coupling", "program": "dft", "known_error": "In our three tests on gaps that end in an empty f level, HSE06 without spin–orbit coupling lay 0 to 1.1 eV above the measured optical gap."}, "notes": ["HSE06's band edges were sought on its k-mesh, at points where the ground state's bands lie at or near their edges, and where its own levels pointed to a narrower gap. So a place that symmetry doesn't fix is usually taken from those bands, and is only rough.", "The change that spin–orbit coupling makes to the gap is from HSE06 made self-consistent with it.", "Coordinates of k are in the reciprocal axes of the conventional cell.", "The remaining notes are on the crystal's structure and ground state.", "Few compounds of Pa have been made, so a missing competing phase is likelier than usual."], "structure": {"cell": {"a": 4.073, "b": 14.17, "c": 10.499}, "sites": [["Tl", "4c", 0, 0.2428, 0.25], ["Pd", "4c", 0, 0.5442, 0.25], ["Pa", "4a", 0, 0, 0], ["Se", "4c", 0, 0.9326, 0.25], ["Se", "8f", 0, 0.3657, 0.541]], "relaxed_in": "r²SCAN+rVV10", "starting_structure": "a calculated one from the Alexandria database"}, "values": {"band_gap_eV": 1.29, "gap_type": "indirect", "valence_top_at": "Γ", "conduction_bottom_at": "near k = (0.41, 1, 0)", "least_direct_gap_eV": 1.52, "least_direct_gap_at": "Γ", "band_gap_with_spin_orbit_eV": 1.1, "least_direct_gap_with_spin_orbit_eV": 1.34}, "ground_state": {"method": "r²SCAN+rVV10", "program": "dft", "energy_above_hull_meV_per_atom": 0, "band_gap_eV": 0.64, "band_gap_with_spin_orbit_eV": 0.46, "magnetic_order": "none"}, "notes_on_the_results": {"notes": ["The coupling changes the ground state's gap by at most a third, and on average narrows its direct gaps by under a third of the least one, so the bands are taken not to be inverted by it."]}, "run_times": {"this_property": ["HSE06 single point with band energies, 3 runs (12 atoms): from 2.0 min (12 k-points, bands at 5 k-points) to 8.7 min (81 k-points, bands at 7 k-points) on 16 vCPUs (Intel Xeon), summing to 14 min.", "HSE06+SOC single point with band energies (12 atoms, 48 k-points, bands at 2 k-points): 34 min on 32 vCPUs (Intel Xeon).", "Together these used 22 vCPU-hours."]}}